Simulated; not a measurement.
{"formula": "In2BP3O12", "space_group": "P6_3/m", "property": "the gap in a hybrid whose exact exchange follows the crystal's screening at every distance", "method": {"name": "a range-separated dielectric-dependent hybrid, starting from the crystal as relaxed in r²SCAN", "program": "dft", "run_in": "DD-RSH-CAM with spin–orbit coupling", "in_general": "DD-RSH-CAM (Chen et al., 2018, Phys. Rev. Materials 2, 073803) has full exact exchange at short range, and at long range a share 1/ε∞, by r²SCAN. Elements beyond Ni bring spin–orbit coupling, except beside some lanthanides. Zero-point motion is omitted. On 37 semiconductors without O or Cu, at measured cells, its mean error was 0.16 eV, and plain HSE06's 0.22. Many oxides' gaps are 0.5 to 1 eV too wide. The DFT code gives the permittivity, the screening and the levels. Our own scripts fit the range, and find the band edges, taking levels between the k-mesh's points from a like hybrid of shorter range."}, "notes": ["The DFT code calculated the crystal as relaxed in r²SCAN, with no atom moved, and made its orbitals self-consistent in the dielectric-dependent hybrid DD-RSH-CAM. Here its share of exact exchange falls from 100% at short range to 36.7% at long range, and the rest is PBE's. The share is half way down when two electrons are 0.34 Å apart."], "structure": {"cell": {"a": 8.205, "c": 7.8}, "sites": [["In", "4f", "1/3", "2/3", 0.0447], ["B", "2a", 0, 0, 0.25], ["P", "6h", 0.3501, 0.0417, 0.25], ["O", "6h", 0.0612, 0.1878, 0.25], ["O", "6h", 0.1244, 0.5131, 0.25], ["O", "12i", 0.1542, 0.735, 0.5866]], "relaxed_in": "r²SCAN", "starting_structure": "a measured one from the Crystallography Open Database"}, "values": {"band_gap_by_DD-RSH-CAM_in_eV": 8.67, "excess_of_the_least_direct_gap_over_the_band_gap_by_DD-RSH-CAM_in_eV": 0, "electronic_permittivity_by_r²SCAN": 2.72, "inverse_range_of_the_screening_in_Å⁻¹": 1.39}, "notes_on_the_results": {"notes": ["The share at long range is the inverse of the electronic permittivity, which by perturbation theory in r²SCAN is 2.72, the mean of the principal values 2.69, 2.74 and 2.74.", "The inverse range, μ = 1.39 Å⁻¹, is fitted to the screening, as calculated at 1904 wavevectors in the random-phase approximation on r²SCAN's bands.", "Band gap in DD-RSH-CAM, with spin–orbit coupling: 8.67 eV, direct, at Γ. Without the coupling the band gap is 8.68 eV. The change that the coupling makes was found on a coarser k-mesh."]}, "run_times": {"this_calculation": ["r²SCAN DFPT permittivity and Born charges with their ground state (36 atoms, 3×3×3 k-mesh, further k-points of its own for the field's response): 26 s on 16 vCPUs (AMD EPYC).", "RPA@r²SCAN dielectric matrix at one q-point with its ground state (36 atoms, 1 k-point, 1,897 empty bands, 150 eV screening cutoff): 81 s on 16 vCPUs (Intel Xeon).", "DD-RSH-CAM single point, 2 runs (36 atoms): 46 s (12 k-points) and 67 s (3×3×3 k-mesh) on 16 vCPUs (AMD EPYC).", "DD-RSH-CAM's screened stand-in single point with band energies, 2 runs (36 atoms, bands at 4 k-points): 91 s (12 k-points) and 2.5 min (3×3×3 k-mesh) on 16 vCPUs (AMD EPYC).", "r²SCAN+SOC single point with band energies (36 atoms, 3×3×3 k-mesh, with a search for the band edges over many further k-points): 15 s on 16 vCPUs (AMD EPYC).", "DD-RSH-CAM+SOC single point (36 atoms, 12 k-points): 5.9 min on 32 vCPUs (Intel Xeon).", "Together these used 5.3 vCPU-hours."]}}